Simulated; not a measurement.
{"formula": "BaSnO3", "space_group": "R-3", "property": "effective masses", "method": {"name": "r²SCAN without spin–orbit coupling or phonons, as the bare bands' conductivity masses, averaged over each edge's carriers at 300 K", "program": "The DFT code and BoltzTraP2 26.3.1", "known_error": "We have no test on bands as narrow as its holes', whose masses depend strongly on the functional, and whose real carriers often hop as small polarons, while in our tests the electrons' masses of 12 semiconductors were 8% off HSE06's."}, "notes": ["A carrier's mass is the harmonic mean over directions.", "The distance to the next band is the least at one k-point, among the states within 0.1 eV of the edge.", "Coordinates of k are in the reciprocal axes of the conventional cell.", "The remaining notes are on the crystal's structure and ground state.", "The gap in r²SCAN is typically 20 to 30% too narrow, by our tests."], "structure": {"cell": {"a": 5.69, "c": 17.312}, "sites": [["Ba", "6c", 0, 0, 0.1284], ["Sn", "6c", 0, 0, 0.3389], ["O", "18f", 0.0095, 0.4166, 0.9306]], "relaxed_in": "r²SCAN", "starting_structure": "a calculated one from the Open Quantum Materials Database"}, "values": {"electron_mass_mₑ": 0.4, "electron_masses_by_direction_mₑ": {"in the ab plane": 0.37, "along c": 0.49}, "electron_density_of_states_mass_mₑ": 0.4, "effective_density_of_conduction_states_at_300_K_per_cm3": 6.3e+18, "conduction_bottom_at": "Γ", "distance_to_the_next_conduction_band_eV": 2.71, "hole_mass_mₑ": 3.2, "hole_masses_by_direction_mₑ": {"in the ab plane": 3.7, "along c": 2.4}, "hole_density_of_states_mass_mₑ": 11, "effective_density_of_valence_states_at_300_K_per_cm3": 9.7e+20, "valence_top_at": "near k = (0.27, −0.22, 0.88)", "distance_to_the_next_valence_band_eV": 0.0}, "measured": ["Measured on BaSnO3 (cubic perovskite, Pm-3m): electron mass 0.36 m_e (film, 7.6e+20 carriers per cm³, heavily n-type doped, nonparabolic band).", "Measured on BaSnO3 (phase not stated): electron mass 0.19 m_e (film, La-doped, extrapolated to conduction band minimum, IR spectroscopy and ellipsometry).", "Measured on BaSnO3 (cubic perovskite, Pm-3m): electron mass 0.36 m_e (film, 7.6e+20 carriers per cm³, degenerate n-type).", "Measured on BaSnO3 (cubic perovskite, Pm-3m): electron mass 0.19 m_e (doped, film, 300 K, FTIR free carrier absorption with Hall carrier concentration).", "Measured on BaSnO3 (cubic perovskite, Pm-3m): electron mass 0.19 m_e (film, 1.6e+19 carriers per cm³, n-type doped).", "Measured on BaSnO3 (cubic perovskite, Pm-3m): electron mass 0.19 m_e (film, 1.6e+19 carriers per cm³, n-type, at or below this carrier density).", "Measured on BaSnO3 (cubic perovskite, Pm-3m): electron mass 0.36 m_e (film, 7.6e+20 carriers per cm³, degenerate n-type, raised by nonparabolicity)."], "ground_state": {"method": "r²SCAN", "program": "dft", "energy_above_hull_meV_per_atom": 113, "magnetic_order": "none"}, "notes_on_the_results": {"notes": ["The remaining notes are on the crystal's structure and ground state.", "The crystal lies 113 meV per atom above another structure of this formula, a measured one (COD 1538370) in space group Pm-3m."]}, "run_times": {"this_property": ["r²SCAN single point with band energies, 2 runs (10 atoms, 4×4×4 k-mesh): 6 s (bands at 1 k-point) and 17 s (bands at 70 k-points) on 4 vCPUs (AMD EPYC).", "r²SCAN single point with band energies, 4 runs (10 atoms, 4×4×4 k-mesh): from 8 s (bands at 264 k-points) to 11 s (bands at 320 k-points) on 16 vCPUs (AMD EPYC), summing to 37 s.", "BoltzTraP2, band interpolation and Boltzmann transport (10 atoms, 6 bands, 579 irreducible k-points): 11 s on 4 vCPUs (AMD EPYC).", "Together these used 12 vCPU-minutes."]}}